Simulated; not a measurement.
{"formula": "Ba6Y2Ga4O15", "space_group": "P2/c", "property": "relaxed structure and formation energy", "method": {"name": "r²SCAN", "program": "dft", "known_error": "On oxides and halides in our tests, it missed measured formation enthalpies by 0.07 eV per atom and volumes by 1% on average. Its competing phases and elements may have used any of our builds. Put on one zero, their energies agreed within 0.13 meV per atom in nine of ten, but about one magnetic run in fifty ended in another state."}, "notes": ["A learned potential took the relaxation's first steps, and DFT finished it. No distortion of lower symmetry was looked for, except any that an order of spins or orbitals brings, so the crystal may be unstable against one.", "The hull is built from a list of measured and predicted phases of these elements, in the same method. Most of those were relaxed by a learned potential and then loosely by DFT, which in a few left the potential's cell as it was.", "In our tests the cohesive energies of 22 transition metals missed by 0.4 eV per atom on average, and a compound carries its elements' errors in proportion.", "A label such as Ba1 counts that element's sites, in the structure's order.", "The formation energy is relative to bcc Ba, hcp Y (ferromagnetic in r²SCAN, unlike the real metal; the moments lower that metal by about 40 meV per Y atom), α-Ga and O₂ molecules.", "Our list of phases has no other structure of this formula, so none was compared.", "The relaxed crystal is itself among the listed phases, one from the Materials Project.", "The gap in r²SCAN is typically 20 to 30% too narrow, by our tests."], "values": {"formation_energy_eV_per_atom": -2.887, "energy_above_hull_meV_per_atom": 0, "cohesive_energy_eV_per_atom": 5.64, "band_gap_eV": 4.35, "gap_is_direct": true, "least_direct_gap_eV": 4.35, "density_g_per_cm3": 5.75, "volume_Å3_per_atom": 16.26, "magnetic_order": "none", "dimensions_of_bonding": 3, "is_polar": false, "nearest_neighbours_Å": {"Ga–O": 1.81, "Y–O": 2.21, "Ba–O": 2.51}, "neighbours": {"Ba1 and Ba2": "8 O at 2.65 to 3.13 Å [more O from 3.63 Å]", "Ba3": "9 O at 2.72 to 3.11 Å [1 more O at 3.54 Å]", "Ba4": "10 O at 2.51 to 3.19 Å", "Y": "6 O at 2.21 to 2.37 Å [YO₆ octahedron, angles 82 to 100°]", "Ga1 and Ga2": "4 O at 1.81 to 1.88 Å [GaO₄ tetrahedron, angles 101 to 130°]", "O1": "2 Ga at 1.85 Å (169° apart) and 4 Ba (1 at 2.85, 2 at 2.98 and 1 at 3.13 Å)", "O2": "1 Ga at 1.85 Å, 1 Y at 2.37 Å and 3 Ba (1 at 2.65, 1 at 2.91 and 1 at 3.11 Å)", "O3, O4, O5 and O8": "1 Ga at 1.85 to 1.88 Å, 1 Y at 2.21 to 2.28 Å and 4 Ba at 2.72 to 3.15 Å", "O6": "1 Ga at 1.83 Å, 1 Y at 2.26 Å and 3 Ba (1 at 2.71, 1 at 2.82 and 1 at 3.19 Å)", "O7": "1 Ga at 1.81 Å and 3 Ba (1 at 2.51, 1 at 2.80 and 1 at 2.85 Å)"}, "shortest_distances_of_other_pairs_Å": {"Ba–Ga": 3.29, "Ba–Y": 3.52, "Ga–Ga": 3.69, "Ba–Ba": 3.77, "Y–Ga": 3.9}, "lowest_mixture_of_other_formulas": [{"formula": "Ba2YGaO5", "space_group": "P2_1/c", "share_of_atoms": 0.667, "formation_energy_eV_per_atom": -3.027, "structure_is_by_analogy": true}, {"formula": "Ba3Ga4O9", "space_group": "P-1", "share_of_atoms": 0.237, "formation_energy_eV_per_atom": -2.528, "structure_is_from": "the Materials Project"}, {"formula": "Ba4Ga2O7", "space_group": "P2_1/c", "share_of_atoms": 0.096, "formation_energy_eV_per_atom": -2.658, "structure_is_from": "the Materials Project"}], "energy_above_that_mixture_meV_per_atom": -14}, "structure": {"cell": {"a": 7.956, "b": 5.973, "c": 18.48, "beta": 91.27}, "sites": [["Ba", "2e", 0, 0.2212, 0.25], ["Ba", "2f", 0.5, 0.1719, 0.25], ["Ba", "4g", 0.0268, 0.2508, 0.5904], ["Ba", "4g", 0.5005, 0.2546, 0.9209], ["Y", "4g", 0.2466, 0.2482, 0.4103], ["Ga", "4g", 0.2296, 0.2737, 0.7665], ["Ga", "4g", 0.2452, 0.2454, 0.0582], ["O", "2e", 0, 0.6976, 0.25], ["O", "4g", 0.048, 0.2666, 0.1092], ["O", "4g", 0.2325, 0.014, 0.5029], ["O", "4g", 0.2322, 0.4824, 0.9917], ["O", "4g", 0.2478, 0.0507, 0.8368], ["O", "4g", 0.2771, 0.457, 0.3094], ["O", "4g", 0.3113, 0.1675, 0.6828], ["O", "4g", 0.4671, 0.2556, 0.0903]], "relaxed_in": "r²SCAN", "before_relaxation": {"source": "a calculated one from the Materials Project", "space_group": "P2/c", "cell": {"a": 8.071, "b": 6.041, "c": 18.651, "beta": 91.27}, "sites": [["Ba", "2e", 0, 0.2233, 0.25], ["Ba", "2f", 0.5, 0.1668, 0.25], ["Ba", "4g", 0.0283, 0.2444, 0.5898], ["Ba", "4g", 0.4987, 0.2566, 0.9214], ["Y", "4g", 0.2482, 0.2454, 0.4099], ["Ga", "4g", 0.2295, 0.2753, 0.7662], ["Ga", "4g", 0.2458, 0.2513, 0.0587], ["O", "2e", 0, 0.7063, 0.25], ["O", "4g", 0.0465, 0.2615, 0.1087], ["O", "4g", 0.2346, 0.0034, 0.5004], ["O", "4g", 0.2362, 0.4957, 0.9951], ["O", "4g", 0.2515, 0.0498, 0.8358], ["O", "4g", 0.2743, 0.4555, 0.3095], ["O", "4g", 0.3112, 0.1739, 0.6815], ["O", "4g", 0.4667, 0.2563, 0.0921]]}}, "notes_on_the_results": {"notes": ["Through its 8 to 10 O, each Ba shares faces with 2 to 5 Ba, 1 to 3 Y and 0 to 1 Ga, edges with 1 to 4 Ba, 0 to 2 Y and 2 to 5 Ga, and corners with 6 to 9 Ba and 0 to 4 Ga. Through its 6 O, Y shares faces with 6 Ba, edges with 2 Ba, and corners with 6 Ga. Through its 4 O, Ga1 shares edges with 6 Ba, and corners with 2 Ba, 2 Y and 1 Ga (Ga–O–Ga 169°). Through its 4 O, Ga2 shares a face with 1 Ba, edges with 5 Ba, and corners with 2 Ba and 4 Y.", "No moments survive from a start with parallel spins.", "The band gap is direct, at Γ."]}, "run_times": {"relaxation_and_ground_state": ["The learned potential PET-MAD, first guess at the structure, which DFT may not use (54 atoms): 13 s on 4 vCPUs (Intel Xeon).", "r²SCAN single point (54 atoms, 12 k-points, spin-polarised): 24 s on 16 vCPUs (Intel Xeon).", "r²SCAN single point (54 atoms, 50 k-points): 48 s on 4 vCPUs (AMD EPYC 9R45).", "r²SCAN relaxation (54 atoms, 12 k-points, 5 steps): 19 s on 16 vCPUs (Intel Xeon).", "r²SCAN single point with band energies, 2 runs (54 atoms, 12 k-points): 37 s (bands at 5 k-points) and 2.1 min (bands at 37 k-points) on 4 vCPUs (Intel Xeon 6975P-C).", "Together these used 26 vCPU-minutes."]}}